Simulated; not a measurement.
{"formula": "PdAu3Al2", "space_group": "C2/m", "property": "plasma frequency and Fermi velocity", "method": {"name": "r²SCAN", "program": "The DFT code and BoltzTraP2 26.3.1", "known_error": "In our tests on 28 metals, its plasma frequencies missed the measured ones by 13% in the median and were mostly too high, most of all in the magnets Fe and FeSn, at 1.7 and 2.6 times the measured."}, "notes": ["BoltzTraP2 interpolated the bands from 2093 irreducible k-points. The sums over the Fermi surface are at 300 K, without spin–orbit coupling. The plasma frequency is Drude's, unscreened. All electrons are taken to have one mean free path λ, which isn't calculated. Correlations that make electrons heavier are left out."], "values": {"plasma_frequency_eV": 5.74, "rms_fermi_velocity_1e5_m_per_s": 8.52, "resistivity_times_mean_free_path_1e-16_ohm_m2": 13.4, "lowest_plasma_frequency_eV": 5.08, "highest_plasma_frequency_eV": 6.15, "resistivity_times_mean_free_path_along_best_axis_1e-16_ohm_m2": 12.0, "resistivity_times_mean_free_path_along_worst_axis_1e-16_ohm_m2": 16.6}, "structure": {"cell": {"a": 12.561, "b": 3.901, "c": 8.982, "beta": 118.11}, "sites": [["Pd", "4i", 0.1279, 0, 0.0766], ["Au", "4i", 0.038, 0, 0.3488], ["Au", "4i", 0.2921, 0, 0.6382], ["Au", "4i", 0.3752, 0, 0.3563], ["Al", "4i", 0.2136, 0, 0.8684], ["Al", "4i", 0.4744, 0, 0.1328]], "relaxed_in": "r²SCAN", "starting_structure": "a calculated one from the Alexandria database"}, "ground_state": {"method": "r²SCAN", "program": "dft", "energy_above_hull_meV_per_atom": 77, "magnetic_order": "none"}, "notes_on_the_results": {"notes": ["The plasma frequency is 6.15 eV along b, 5.93 at 10° from the normal to the bc plane and 5.08 at 10° from c, with a root mean square of 5.74. On their own k-mesh, these sums have 0.28 states per eV and atom at the Fermi level.", "The resistivity times λ is 12.0 × 10⁻¹⁶ Ω m² along b, 12.6 at 6° from the normal to the bc plane and 16.6 at 6° from c, with a harmonic mean of 13.4."]}, "run_times": {"this_property": ["r²SCAN single point with band energies, 9 runs (12 atoms, 240 k-points): from 11 s (bands at 125 k-points) to 27 s (bands at 765 k-points) on 16 vCPUs (AMD EPYC), summing to 3.3 min.", "BoltzTraP2, band interpolation and Boltzmann transport, 4 runs (12 atoms, 6 bands): from 9 s (314 irreducible k-points) to 25 s (2,093 irreducible k-points) on 4 vCPUs (AMD EPYC), summing to 55 s.", "Together these used 56 vCPU-minutes."]}}